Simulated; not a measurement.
{"formula": "LiTl2CrBr6", "space_group": "P2_1/c", "property": "orbital make-up of the electronic states", "method": {"name": "r²SCAN+U+rVV10 (U = 1 eV on Cr), with Löwdin's projections of the states", "program": "our DFT code", "known_error": "In our tests on eleven compounds of Cr to Ni, VASP's U, which acts on other orbitals than our DFT code's, gave the d states 1 to 9 points more of the valence edge, in one made the lowest empty state another band's, and moved the d states' centre up by up to 0.4 eV and the anion's p down by up to 0.6 in the five where those were compared, while another choice of orbitals often changes a share by 10 to 60% of itself."}, "notes": ["Our DFT code projects the states on free atoms' orbitals, made orthogonal by Löwdin's method, and our own script averages over energy, so counts and shares are approximate.", "A shell's centre is the mean energy of the middle 80% of its filled states, over all its element's atoms, and its marks are the means around their 10% and 90% points. Its count includes its share of the bonds, so a formally empty shell has one too.", "Energies are from the valence-band top, and states are counted down to −17 eV. A shell may have gaps between its marks, so its centre is a mean and needn't be a level. Weight in a distant band can pull a mark far out, and the centre too.", "The U lowers the filled states of the shell that it acts on and raises the empty ones, so these figures depend on its size.", "The shares of the highest filled and the lowest empty state are means over any states that are degenerate with them. Those within 0.3 eV can differ, since a flatter band nearby can outweigh that state.", "The rest of the states lies in shells that aren't named, such as most elements' outer s, or in no orbital, as between the atoms. Most metals' empty p shells aren't projected on, so their neighbours' counts and shares take in part of that weight.", "These states are calculated without spin–orbit coupling, which would split Br 4p and Tl 6p.", "The remaining notes are on the crystal's structure and ground state.", "In our tests on five chlorides and bromides, the gap in r²SCAN with a U was up to 1.5 eV too narrow.", "r²SCAN+U+rVV10 can choose the wrong magnetic order, or give one to a crystal that really has none."], "values": {"filled_shells": {"Tl 6s": {"electrons_per_atom": 2.0, "centre_eV": -3.3, "lower_mark_eV": -4.7, "upper_mark_eV": -0.4}, "Tl 6p": {"electrons_per_atom": 0.8, "centre_eV": null, "lower_mark_eV": null, "upper_mark_eV": -1.0}, "Cr 3d": {"electrons_per_atom": 4.5, "centre_eV": -2.56, "lower_mark_eV": -4.2, "upper_mark_eV": -1.0}, "Br 4p": {"electrons_per_atom": 5.4, "centre_eV": -1.91, "lower_mark_eV": -3.8, "upper_mark_eV": -0.6}}, "shares_within_0.3_eV_of_the_valence_band_top_percent": {"Br 4p": 78, "Tl 6s": 18, "Cr 3d": 2, "Tl 6p": 1, "the rest": 1}, "shares_within_0.3_eV_of_the_conduction_band_bottom_percent": {"Cr 3d": 57, "Br 4p": 36, "the rest": 7}, "shares_of_the_highest_filled_state_percent": {"Br 4p": 78, "Tl 6s": 20, "Cr 3d": 1, "the rest": 1}, "shares_of_the_lowest_empty_state_percent": {"Cr 3d": 60, "Br 4p": 28, "the rest": 11}}, "structure": {"cell": {"a": 7.198, "b": 7.252, "c": 12.664, "beta": 124.22}, "sites": [["Li", "2a", 0, 0, 0], ["Tl", "4e", 0.2376, 0.0449, 0.7498], ["Cr", "2d", 0.5, 0, 0.5], ["Br", "4e", 0.1914, 0.2011, 0.4738], ["Br", "4e", 0.2793, 0.7166, 0.4791], ["Br", "4e", 0.3123, -0.0043, 0.2614]], "relaxed_in": "r²SCAN+U+rVV10 (U = 1 eV on Cr)", "starting_structure": "a calculated one from the Alexandria database"}, "ground_state": {"method": "r²SCAN+U+rVV10", "program": "our DFT code", "energy_above_hull_meV_per_atom": 21, "magnetic_order": "antiferromagnetic"}, "notes_on_the_results": {"notes": ["Part of Tl 6p lies far down, among the s bands, which pull its lower mark down to −14.3 eV, and can pull its centre too, which comes out at −4.24 eV, so neither is given as a value.", "The remaining notes are on the crystal's structure and ground state.", "The spins lie 7.2 Å or more apart and hardly couple, so they would be paramagnetic at all but the lowest temperatures."]}, "run_times": {"this_property": ["Our DFT code, r²SCAN+U+rVV10 single point with density of states (20 atoms, 48 k-points, 384-point k-mesh for the density of states, spin-polarised): 5.5 min on 16 vCPUs (Intel Xeon)."]}}